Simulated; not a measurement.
{"formula": "Sr2CaPd7B2", "space_group": "R-3m", "property": "electric field gradients and quadrupole couplings", "method": {"name": "r²SCAN", "program": "our DFT code", "known_error": "In our tests on 74 crystals, 83 quadrupole couplings of various elements lay typically 10% from the measured ones, and within 25% four times in five, though small ones can be far off."}, "notes": ["The gradients are for atoms at rest. Vzz is the tensor's principal value of largest size. A coupling is the size of eQVzz/h, for the isotope's tabulated quadrupole moment Q (Stone, IAEA, INDC(NDS)-0833, 2021). A site's number counts its element's sites in the structure's order."], "caution": "Some of these results are doubtful; see the notes after them.", "structure": {"cell": {"a": 5.555, "c": 23.255}, "sites": [["Sr", "6c", 0, 0, 0.1428], ["Ca", "3a", 0, 0, 0], ["Pd", "3b", 0, 0, 0.5], ["Pd", "18h", 0.1655, 0.8345, 0.3958], ["B", "6c", 0, 0, 0.3317]], "relaxed_in": "r²SCAN", "starting_structure": "a calculated one from the Open Quantum Materials Database"}, "values": {"sites": {"Sr": {"Vzz_1e21_V_per_m2": -1.65, "asymmetry": 0.0, "isotope": "87Sr", "quadrupole_coupling_size_MHz": 12.2, "highest_NQR_line_MHz": 2.03}, "Ca": {"Vzz_1e21_V_per_m2": 4.0, "asymmetry": 0.0, "isotope": "43Ca", "quadrupole_coupling_size_MHz": 3.95, "highest_NQR_line_MHz": 0.846}, "Pd1": {"Vzz_1e21_V_per_m2": -13.4, "asymmetry": 0.0, "isotope": "105Pd", "quadrupole_coupling_size_MHz": 214, "highest_NQR_line_MHz": 64.3}, "Pd2": {"Vzz_1e21_V_per_m2": -9.85, "asymmetry": 0.63, "isotope": "105Pd", "quadrupole_coupling_size_MHz": 157, "highest_NQR_line_MHz": 44.2}, "B": {"Vzz_1e21_V_per_m2": -0.55, "asymmetry": 0.0, "Vzz_axis": "along c", "isotope": "11B", "quadrupole_coupling_size_MHz": 0.537, "highest_NQR_line_MHz": 0.268}}}, "ground_state": {"method": "r²SCAN", "program": "our DFT code", "energy_above_hull_meV_per_atom": 20, "magnetic_order": "none"}, "notes_on_the_results": {"notes": ["By Löwdin's projections, B's p orbital along the axis of Vzz holds 0.91 electrons, and the two across it 0.79 each on average. These counts move charge from anions to cations, so they compare only between sites with like neighbours, and to about 0.03 electron. In our tests an imbalance of under 0.2 electron followed the gradient poorly.", "The gradient at Pd1 and Pd2 is what is left of large parts that cancel. In our repeats of gradients over 0.3 × 10²¹ V/m² that passed our other checks, our DFT code's and VASP's sizes differed by over a quarter at 3 of 36 sites of Pd and 12 of 55 of Pt.", "At Sr, Ca, Pd1 and Pd2, a coarser mesh of k-points may change the gradient by up to a quarter, or by 0.04 × 10²¹ V/m² where it is small."]}, "run_times": {"this_property": ["Our DFT code, r²SCAN single point with electric field gradients (12 atoms, 1,323 k-points): 14 s on 16 vCPUs (AMD EPYC).", "Our DFT code, r²SCAN single point with electric field gradients (12 atoms, 500 k-points): 18 s on 4 vCPUs (AMD EPYC).", "Our DFT code, r²SCAN single point (12 atoms, 500 k-points): 28 s on 4 vCPUs (AMD EPYC).", "Together these used 6.8 vCPU-minutes."]}}